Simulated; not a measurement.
{"formula": "Sr2Au3ZnSn4", "space_group": "P-4m2", "property": "optical response and colour of a metal", "method": {"name": "r²SCAN", "program": "dft", "known_error": "In our tests on 21 metals, its reflectance near 633 nm missed the measured one by 4 percentage points in the median, but by 19 to 28 in copper, TiN and AuAl₂, and in an earlier test by 38 in VN."}, "notes": ["The spectrum is that of independent particles, without local fields or spin–orbit coupling. The free electrons' damping isn't calculated, but taken as 0.1 eV. The transitions between bands are smeared by 0.1 eV, and their lifetimes, which would smooth peaks and dips, are left out.", "A reflectance is a flat surface's at normal incidence, and the colour is that of its mirror reflection in daylight. They and ε are means over polarisations. The film is free-standing and has that mean ε, and the sunlight is AM1.5G. The sphere is far smaller than the wavelength, and a value for a range is a mean over photon energy. The dip is the lowest clear local minimum from 390 to 750 nm, and its place is only rough.", "r²SCAN puts the filled d bands of Au too high, so any transitions from them begin too low, in a true metal by some tenths of an eV.", "The lowest plasmon is taken as the first energy at which ε₁ rises through zero with an ε₂ under 2, or under 5 if that zero is sharp. The strongest peak of energy loss can lie far higher. Over 8 eV ε₁ often grazes zero, so the plasmon can be many eV wide, and another zero could have counted. Its energy hasn't been tested against measurement."], "structure": {"cell": {"a": 4.607, "c": 11.694}, "sites": [["Sr", "2g", 0, 0.5, 0.243], ["Au", "1a", 0, 0, 0], ["Au", "2g", 0, 0.5, 0.6407], ["Zn", "1b", 0.5, 0.5, 0], ["Sn", "1c", 0.5, 0.5, 0.5], ["Sn", "1d", 0, 0, 0.5], ["Sn", "2g", 0, 0.5, 0.8698]], "relaxed_in": "r²SCAN", "starting_structure": "a calculated one from the Alexandria database"}, "values": {"unscreened_plasma_energy_of_free_electrons_eV": 4.89, "least_unscreened_plasma_energy_over_polarisations_eV": 3.84, "polarisation_of_plasmon_and_onset": "across c", "lowest_plasmon_eV": 12.0, "interband_onset_eV": null, "reflectance_percent": {"450 nm": 50, "550 nm": 53, "633 nm": 51, "650 nm": 50}, "permittivity_at_633_nm": {"ε1": 1.4, "ε2": 17}, "dip_in_reflectance": {"wavelength_nm": 700, "reflectance_percent": 46}, "interband_ε2": {"0.5 eV": 70, "0.75 eV": 29, "1 eV": 16, "1.25 eV": 15, "1.5 eV": 14, "2 eV": 16, "3 eV": 15, "5 eV": 5.0}, "colour_CIELAB": {"L*": 77, "a*": -1, "b*": 2, "C*": 2}, "sunlight_absorbed_by_an_opaque_piece_percent": 41, "daylight_through_a_10_nm_film_percent": 27, "width_of_hyperbolic_range_eV": 0.0, "absorption_of_a_small_sphere_in_water_um2_per_um3": {"400 to 700 nm": 16, "700 to 1350 nm": 8.2}, "mean_interband_ε2_from_800_to_2500_nm": 24}, "ground_state": {"method": "r²SCAN", "program": "dft", "energy_above_hull_meV_per_atom": 0, "magnetic_order": "none"}, "notes_on_the_results": {"notes": ["The free electrons' plasma energy is 4.89 eV (5.3 across c and 3.8 along c). The plasmon is given for light polarised across c, where the crystal conducts best. With the transitions between bands, the lowest plasmon lies at 12.00 eV, where that polarisation's ε₁ rises through zero and ε₂, with the free electrons' part, is 0.77.", "Up to 8 eV, the mean ε₂ of the transitions between bands has a local peak of 17 at 2.1 eV. For light polarised across c, the ε₂ of the transitions between bands is already over 1 at 0.3 eV, the lowest energy that is looked at, so no onset is given. A clear window, in which it stays under 1 just above the plasmon, is looked for only where the plasmon lies under 5 eV.", "At 633 nm, by axis, ε is −2.8 + 18i across c and 9.8 + 14i along c. Depending on the polarisation, it reflects 55% across c and 42% along c, a contrast of 14 points by the unrounded values.", "Between 0.5 and 5 eV, a small sphere of it in water absorbs with its most prominent peak at 1.56 eV, where its cross-section for each volume is 12 μm² per μm³ and ε is 0.59 + 7.4i for the polarisation that absorbs most. By 5 eV that cross-section has risen further, to 104. The sphere's plasmon needs ε₁ near −3.5 and a small ε₂.", "From 1.55 eV to 2.78 eV, ε₁ is negative for one polarisation and positive for another. But to count as hyperbolic it has to be larger in size than ε₂ in both, and no such range is 0.05 eV wide. Within that stretch it comes nearest at 1.62 eV, where ε is −5.6 + 16i across c and 2.5 + 7.5i along c."]}, "run_times": {"this_property": ["r²SCAN single point with independent-particle optics (10 atoms, 256 k-points, 128-point k-mesh for the optics, 153 bands, k·p interpolation between the k-points): 1.9 min on 4 vCPUs (AMD EPYC)."]}}